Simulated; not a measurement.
{"formula": "La3YP4", "space_group": "Cmmm", "property": "Bader charges", "method": {"name": "r²SCAN+rVV10, with Bader's analysis of the density", "program": "our DFT code", "known_error": "In our tests on over 100 crystals, our DFT code's and VASP's mean charges of an element differed by 0.01 e in the median, and by about 0.3 e at most, in perchlorates, where our DFT code's match a calculation with all the electrons."}, "notes": ["A Bader charge is not an oxidation state: in a salt it's usually smaller, and in an alloy it also counts how the atoms share the space.", "Our own script averages the atoms' charges, and gives any maximum of the density on a bond between two like atoms of a non-metal or metalloid to those atoms.", "Electrons between the atoms, as in an electride, count as an atom's unless the density has a maximum there."], "caution": "The crystal's structure or ground state is in some doubt; see the notes after the results.", "structure": {"cell": {"a": 8.427, "b": 11.91, "c": 4.214}, "sites": [["La", "2a", 0, 0, 0], ["La", "4f", 0.25, 0.25, 0.5], ["Y", "2b", 0.5, 0, 0], ["P", "4h", 0.2589, 0, 0.5], ["P", "4i", 0, 0.2547, 0]], "relaxed_in": "r²SCAN+rVV10", "starting_structure": "a calculated one from the Alexandria database"}, "values": {"mean_charges_e": {"La": 1.7, "Y": 1.88, "P": -1.75}, "mean_basin_volumes_Å3": {"La": 21.9, "Y": 16.0, "P": 32.4}}, "ground_state": {"method": "r²SCAN+rVV10", "program": "our DFT code", "energy_above_hull_meV_per_atom": 21, "magnetic_order": "none"}, "notes_on_the_results": {"notes": ["The remaining notes are on the crystal's structure and ground state.", "The ground state's bands, in r²SCAN+rVV10, touch or overlap only slightly, and that functional can close a real gap."]}, "run_times": {"this_property": ["Our DFT code, r²SCAN+rVV10 single point with Bader charges (8 atoms, 432 k-points): 10 s on 16 vCPUs (AMD EPYC)."]}}